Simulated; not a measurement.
{"formula": "Bi2S3", "space_group": "Pnma", "property": "the optical frequencies, with the atoms that move in each", "method": {"name": "lattice dynamics at Γ, starting from the crystal as relaxed in BLYP", "program": "our DFT code", "run_in": "BLYP", "as_run": ["Our DFT code calculated the vibrations at Γ by perturbation theory in BLYP, for the relaxed crystal."], "in_general": "The harmonic frequencies at the zone centre of the primitive cell are calculated in the ground state's own method and magnetic order, for a metal or an insulator. They leave out the longitudinal shift, anharmonicity and the rest of the zone, so they can't show that a crystal is stable. Against 15 or more crystals' measurements, r²SCAN's and HSE06's highest frequency was typically 2 or 3% off, more if soft. Our DFT code gives the force constants, or VASP the forces on displaced atoms, from which our own scripts take them. The scripts impose the crystal's symmetry and the acoustic sum rule, and find the modes."}, "notes": ["Our DFT code calculated the vibrations at Γ by perturbation theory in BLYP, for the relaxed crystal."], "caution": "Some of these results are doubtful; see the notes after them.", "values": {"lowest_optical_vibration_at_Γ_in_cm⁻¹": -13, "highest_vibration_at_Γ_without_the_longitudinal_shift_in_cm⁻¹": 284}, "structure": {"cell": {"a": 14.11, "b": 4.114, "c": 11.286}, "sites": [["Bi", "4c", 0.0355, 0.25, 0.1621], ["Bi", "4c", 0.3722, 0.25, 0.9641], ["S", "4c", 0.0391, 0.25, 0.6349], ["S", "4c", 0.187, 0.25, 0.3158], ["S", "4c", 0.385, 0.25, 0.542]], "relaxed_in": "BLYP", "starting_structure": "a measured one from the Crystallography Open Database"}, "notes_on_the_results": {"notes": ["Optical vibrations at Γ in cm⁻¹, each with the element that has the largest share of its kinetic energy: 13i (80% Bi), 11 (82% Bi), 14 (85% Bi), 30 (91% Bi), 33 (96% Bi), 34 (96% Bi), 34 (93% Bi), 35 (84% Bi), 39 (94% Bi), 40 (88% Bi), 40 (94% Bi), 44 (95% Bi), 44 (95% Bi), 52 (89% Bi), 57 (88% Bi), 58 (70% Bi), 58 (71% Bi), 70 (86% Bi), 71 (86% Bi), 87 (92% Bi), 87 (83% S), 87 (84% S), 88 (92% Bi), 104 (71% S), 106 (73% S), 143 (96% S), 143 (97% S), 144 (99% S), 144 (99% S), 150 (98% S), 151 (98% S), 180 (86% S), 181 (89% S), 183 (96% S), 183 (96% S), 184 (95% S), 184 (95% S), 192 (95% S), 192 (95% S), 197 (96% S), 197 (96% S), 205 (97% S), 210 (98% S), 219 (87% S), 222 (86% S), 222 (91% S), 227 (90% S), 238 (94% S), 240 (90% S), 242 (94% S), 250 (90% S), 259 (91% S), 259 (89% S), 263 (90% S), 265 (90% S), 280 (88% S), 284 (88% S). In a polar crystal these are the transverse frequencies.", "The lowest frequency is too near zero to tell whether the crystal would distort, since for such a vibration a real one under 20 cm⁻¹ can't be told from an imaginary one.", "By site, the lowest vibration's kinetic energy is 42% Bi2 and 38% Bi1.", "With an imaginary vibration, no element's frequency in step with its copies is given, nor the root mean square of all."], "on_the_method": {"caveats": ["The lowest frequency is too near zero to tell whether the crystal would distort, since for such a vibration a real one under 20 cm⁻¹ can't be told from an imaginary one.", "Its layers, chains or molecules are all but unbound in this functional, so its volume probably depends on where the relaxation stopped."]}}, "run_times": {"this_calculation": ["Our DFT code, BLYP DFPT Γ-point phonons with their ground state, 2 runs (20 atoms): 5.8 min (40 k-points) and 22 min (144 k-points) on 16 vCPUs (Intel Xeon)."]}}